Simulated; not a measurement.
{"formula": "Li3PaI2Cl6", "space_group": "C2/m", "property": "band gap", "method": {"name": "HSE06, without phonons or spin–orbit coupling, but for the values that name the coupling", "program": "dft", "known_error": "In our three tests on gaps that end in an empty f level, HSE06 without spin–orbit coupling lay 0 to 1.1 eV above the measured optical gap."}, "notes": ["The change that spin–orbit coupling makes to the gap is from HSE06 made self-consistent with it.", "Coordinates of k are in the reciprocal axes of the conventional cell.", "The remaining notes are on the crystal's structure and ground state.", "Few compounds of Pa have been made, so a missing competing phase is likelier than usual."], "structure": {"cell": {"a": 13.87, "b": 7.801, "c": 5.998, "beta": 90.53}, "sites": [["Li", "2a", 0, 0, 0], ["Li", "4f", 0.25, 0.25, 0.5], ["Pa", "2d", 0, 0.5, 0.5], ["I", "4i", 0.1723, 0, 0.229], ["Cl", "4i", 0.345, 0, 0.7298], ["Cl", "8j", 0.0764, 0.2679, 0.7459]], "relaxed_in": "r²SCAN+rVV10", "starting_structure": "a calculated one from the Alexandria database"}, "values": {"band_gap_eV": 2.15, "gap_type": "direct", "valence_top_at": "zone-boundary point k = (0, 0, 0.5)", "conduction_bottom_at": "zone-boundary point k = (0, 0, 0.5)", "least_direct_gap_eV": 2.15, "band_gap_with_spin_orbit_eV": 1.79, "least_direct_gap_with_spin_orbit_eV": 1.79}, "ground_state": {"method": "r²SCAN+rVV10", "program": "dft", "energy_above_hull_meV_per_atom": 66, "band_gap_eV": 1.07, "band_gap_with_spin_orbit_eV": 0.76, "magnetic_order": "none"}, "run_times": {"this_property": ["HSE06 single point with band energies (12 atoms, 48 k-points, bands at 3 k-points): 3.5 min on 16 vCPUs (Intel Xeon).", "HSE06 single point (12 atoms, 18 k-points): 61 s on 16 vCPUs (Intel Xeon).", "HSE06+SOC single point (12 atoms, 18 k-points): 9.6 min on 16 vCPUs (Intel Xeon).", "Together these used 3.8 vCPU-hours."]}}